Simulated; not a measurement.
{"formula": "Rb2ZrTe3", "space_group": "P2_1/c", "property": "Bader charges", "method": {"name": "r²SCAN+rVV10, with Bader's analysis of the density", "program": "our DFT code", "known_error": "In our tests on over 100 crystals, our DFT code's and VASP's mean charges of an element differed by 0.01 e in the median, and by about 0.3 e at most, in perchlorates, where our DFT code's match a calculation with all the electrons."}, "notes": ["A Bader charge is not an oxidation state: in a salt it's usually smaller, and in an alloy it also counts how the atoms share the space.", "Our own script averages the atoms' charges, and gives any maximum of the density on a bond between two like atoms of a non-metal or metalloid to those atoms.", "The values leave out spin–orbit coupling.", "The remaining notes are on the crystal's structure and ground state.", "Without spin–orbit coupling, a narrow gap in r²SCAN+rVV10 of a compound of Sb, Te, Hg or Tl can be too wide as well as too narrow."], "caution": "The crystal's structure or ground state is in some doubt; see the notes after the results.", "values": {"mean_charges_e": {"Rb": 0.79, "Zr": 1.78, "Te": -1.12}, "mean_basin_volumes_Å3": {"Rb": 30.5, "Zr": 15.3, "Te": 50.0}}, "structure": {"cell": {"a": 9.951, "b": 14.031, "c": 6.978, "beta": 110.76}, "sites": [["Rb", "4e", 0.0955, 0.1289, 0.1327], ["Rb", "4e", 0.346, 0.0578, 0.6897], ["Zr", "4e", 0.2929, 0.7461, 0.3072], ["Te", "4e", 0.0865, 0.647, -0.032], ["Te", "4e", 0.2746, 0.5848, 0.5714], ["Te", "4e", 0.4775, 0.1808, 0.3074]], "relaxed_in": "r²SCAN+rVV10", "starting_structure": "a calculated one from the Materials Project"}, "ground_state": {"method": "r²SCAN+rVV10", "program": "our DFT code", "energy_above_hull_meV_per_atom": 0, "magnetic_order": "none"}, "notes_on_the_results": {"notes": ["The remaining notes are on the crystal's structure and ground state.", "Learned potentials relaxed some other structures of this formula and put them higher, and DFT didn't calculate them, so one may still be lower."]}, "run_times": {"this_property": ["Our DFT code, r²SCAN+rVV10 single point with Bader charges (24 atoms, 48 k-points): 40 s on 16 vCPUs (AMD EPYC)."]}}